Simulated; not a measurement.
{"series": "Wet etching of SiH(GeH₃)₂–SiH₃, with 3 further water molecules", "what_changes": "the etchant", "about": "These values are gathered from the members' own records, and the series may have further members that aren't given here. A pair of members is compared in the methods that have both. The methods disagree on it if two put it in opposite orders, each by more than any stated margin, and it's otherwise too close to tell if one is within that margin. Signs are counted likewise. A percentage is null where the mean size is within the margin. Agreement between methods doesn't show that they're right.", "quantities": [{"quantity": "the free-energy barrier at 25 °C, in kJ/mol, as the largest rise from the separate reactants, their complex or an intermediate", "methods_and_checks": ["Each cluster is a free molecule, whose name gives the bond that breaks after a dash, or as atoms 1 and 2 of its SMILES, and one step's rate isn't a film's etch rate. The functionals' values are def2-TZVPD single points by PySCF 2.15.1, in SMD water unless another continuum is named, on B3LYP-D4's structures, which a learned potential proposed, and with B3LYP-D4's vibrations. Any CCSD(T) is Psi4 1.11's DLPNO, with MP2's correction to the basis limit and ωB97M-V's solvation. The separate reactants are the cluster alone, and the etchant with its waters, each at 1 mol/L but for water, which is pure. Every method's barrier is along the path whose top is the lowest found by ωB97M-V, though it may start from a minimum beside that path, and every method's highest free energy is on that same path, which needn't be the lowest by the other methods. These calculations missed their check against measurements. ωB97M-V's barriers are 13 kJ/mol (17%) off on average for molecules in water, and order 49 of 53 clearly different pairs rightly, but its differences are about as far off as the measured ones are large. Against films' etch rates it's 27 kJ/mol (30%) off for Si, Ge and their compounds, and 44 (54%) too low for metals' oxides. It orders only 24 of 35 clear pairs of films rightly, and wrongly makes nitride faster than silica in dilute HF, and Ge slower than Si in H₂O₂.", {"for": ["OH⁻"], "about": "Water's own path also runs in such a bath, so a barrier above water's doesn't mean that this etchant slows the step."}, {"for": ["H₂O₂, as an oxidant", "HO₂⁻, as an oxidant", "peracetic acid, as an oxidant"], "about": "In our oxidations by peroxides, ωB97M-V is on average 14 kJ/mol (about 12% of the barrier) above CCSD(T) at 100 highest saddles whose O–O is over 1.7 Å, by up to 49, but on average level with it at 292 shorter ones. So a barrier with a long O–O is probably too high, and its choice between two mechanisms with unlike O–O lengths is unreliable."}, {"for": ["H₂O₂, as an oxidant", "HO₂⁻, as an oxidant", "peracetic acid, as an oxidant"], "about": "The products' complex is the lowest oxidised form that was found, which may lie further steps beyond the last saddle."}], "members": [{"member": "water", "note": "Direct.", "ωB97M-V": 148.3, "PBE0-D3(BJ)": 144.0, "r²SCAN-D4": 144.0, "LC-ωPBE-D3(BJ)": 161.0, "ωB97M-V in C-PCM": 159.9}, {"member": "OH⁻", "note": "Associative.", "ωB97M-V": 62.5, "PBE0-D3(BJ)": 68.6, "r²SCAN-D4": 67.6, "LC-ωPBE-D3(BJ)": 82.6, "ωB97M-V in C-PCM": 50.8}, {"member": "HF", "note": "Direct.", "ωB97M-V": 119.0, "PBE0-D3(BJ)": 126.4, "r²SCAN-D4": 122.1, "LC-ωPBE-D3(BJ)": 132.6, "ωB97M-V in C-PCM": 131.9}, {"member": "F⁻", "note": "Associative. Its record lists a doubt.", "ωB97M-V": 111.6, "PBE0-D3(BJ)": 122.5, "r²SCAN-D4": 112.6, "LC-ωPBE-D3(BJ)": 132.6, "ωB97M-V in C-PCM": 104.9}, {"member": "HF₂⁻", "note": "Associative.", "ωB97M-V": 123.4, "PBE0-D3(BJ)": 133.0, "r²SCAN-D4": 123.2, "LC-ωPBE-D3(BJ)": 146.3, "ωB97M-V in C-PCM": 119.7}, {"member": "H₂O₂, as an oxidant", "note": "Oxidation in one step.", "ωB97M-V": 133.8, "PBE0-D3(BJ)": 119.8, "r²SCAN-D4": 88.8, "LC-ωPBE-D3(BJ)": 153.2, "ωB97M-V in C-PCM": 145.3}, {"member": "HO₂⁻, as an oxidant", "note": "Oxidation in several steps.", "ωB97M-V": 69.0, "PBE0-D3(BJ)": 62.6, "r²SCAN-D4": 49.4, "LC-ωPBE-D3(BJ)": 98.7, "ωB97M-V in C-PCM": 64.1}, {"member": "peracetic acid, as an oxidant", "note": "Oxidation in one step.", "ωB97M-V": 114.6, "PBE0-D3(BJ)": 101.2, "r²SCAN-D4": 74.1, "LC-ωPBE-D3(BJ)": 131.4, "ωB97M-V in C-PCM": 126.8}], "agreement": {"margin": 4.0, "all methods": {"on_each_member's_sign": {"agree": 8, "disagree": 0}, "on_each_pair's_order": {"agree": 19, "disagree": 7, "too_close_to_tell": 2}}, "PBE0-D3(BJ) against ωB97M-V": {"on_each_member's_sign": {"agree": 8, "disagree": 0}, "on_each_pair's_order": {"agree": 22, "disagree": 3, "too_close_to_tell": 3}, "mean_difference": -0.513, "mean_absolute_difference_as_percent_of_the_mean_size": 8.2, "mean_absolute_difference_in_changes_between_members_as_percent_of_their_mean_size": 35.4}, "r²SCAN-D4 against ωB97M-V": {"on_each_member's_sign": {"agree": 8, "disagree": 0}, "on_each_pair's_order": {"agree": 22, "disagree": 4, "too_close_to_tell": 2}, "mean_difference": -12.6, "mean_absolute_difference_as_percent_of_the_mean_size": 13.5, "mean_absolute_difference_in_changes_between_members_as_percent_of_their_mean_size": 65.8}, "LC-ωPBE-D3(BJ) against ωB97M-V": {"on_each_member's_sign": {"agree": 8, "disagree": 0}, "on_each_pair's_order": {"agree": 25, "disagree": 0, "too_close_to_tell": 3}, "mean_difference": 19.5, "mean_absolute_difference_as_percent_of_the_mean_size": 17.7, "mean_absolute_difference_in_changes_between_members_as_percent_of_their_mean_size": 18.5}, "ωB97M-V in C-PCM against ωB97M-V": {"on_each_member's_sign": {"agree": 8, "disagree": 0}, "on_each_pair's_order": {"agree": 25, "disagree": 2, "too_close_to_tell": 1}, "mean_difference": 2.65, "mean_absolute_difference_as_percent_of_the_mean_size": 8.5, "mean_absolute_difference_in_changes_between_members_as_percent_of_their_mean_size": 34.4}}}, {"quantity": "the path's highest free energy above the separate reactants at 25 °C, in kJ/mol", "methods_and_checks": ["Each cluster is a free molecule, whose name gives the bond that breaks after a dash, or as atoms 1 and 2 of its SMILES, and one step's rate isn't a film's etch rate. The functionals' values are def2-TZVPD single points by PySCF 2.15.1, in SMD water unless another continuum is named, on B3LYP-D4's structures, which a learned potential proposed, and with B3LYP-D4's vibrations. Any CCSD(T) is Psi4 1.11's DLPNO, with MP2's correction to the basis limit and ωB97M-V's solvation. The separate reactants are the cluster alone, and the etchant with its waters, each at 1 mol/L but for water, which is pure. Every method's barrier is along the path whose top is the lowest found by ωB97M-V, though it may start from a minimum beside that path, and every method's highest free energy is on that same path, which needn't be the lowest by the other methods. These calculations missed their check against measurements. ωB97M-V's barriers are 13 kJ/mol (17%) off on average for molecules in water, and order 49 of 53 clearly different pairs rightly, but its differences are about as far off as the measured ones are large. Against films' etch rates it's 27 kJ/mol (30%) off for Si, Ge and their compounds, and 44 (54%) too low for metals' oxides. It orders only 24 of 35 clear pairs of films rightly, and wrongly makes nitride faster than silica in dilute HF, and Ge slower than Si in H₂O₂.", {"for": ["OH⁻"], "about": "Water's own path also runs in such a bath, so a barrier above water's doesn't mean that this etchant slows the step."}, {"for": ["H₂O₂, as an oxidant", "HO₂⁻, as an oxidant", "peracetic acid, as an oxidant"], "about": "In our oxidations by peroxides, ωB97M-V is on average 14 kJ/mol (about 12% of the barrier) above CCSD(T) at 100 highest saddles whose O–O is over 1.7 Å, by up to 49, but on average level with it at 292 shorter ones. So a barrier with a long O–O is probably too high, and its choice between two mechanisms with unlike O–O lengths is unreliable."}, {"for": ["H₂O₂, as an oxidant", "HO₂⁻, as an oxidant", "peracetic acid, as an oxidant"], "about": "The products' complex is the lowest oxidised form that was found, which may lie further steps beyond the last saddle."}], "members": [{"member": "water", "ωB97M-V": 148.3, "PBE0-D3(BJ)": 144.0, "r²SCAN-D4": 144.0, "LC-ωPBE-D3(BJ)": 161.0, "ωB97M-V in C-PCM": 159.9}, {"member": "OH⁻", "ωB97M-V": 62.5, "PBE0-D3(BJ)": 68.6, "r²SCAN-D4": 67.6, "LC-ωPBE-D3(BJ)": 82.6, "ωB97M-V in C-PCM": 50.8}, {"member": "HF", "ωB97M-V": 119.0, "PBE0-D3(BJ)": 126.4, "r²SCAN-D4": 122.1, "LC-ωPBE-D3(BJ)": 132.6, "ωB97M-V in C-PCM": 131.9}, {"member": "F⁻", "ωB97M-V": 111.6, "PBE0-D3(BJ)": 122.5, "r²SCAN-D4": 112.6, "LC-ωPBE-D3(BJ)": 132.6, "ωB97M-V in C-PCM": 104.9}, {"member": "HF₂⁻", "ωB97M-V": 123.4, "PBE0-D3(BJ)": 133.0, "r²SCAN-D4": 123.2, "LC-ωPBE-D3(BJ)": 146.3, "ωB97M-V in C-PCM": 119.7}, {"member": "H₂O₂, as an oxidant", "ωB97M-V": 133.8, "PBE0-D3(BJ)": 119.8, "r²SCAN-D4": 88.8, "LC-ωPBE-D3(BJ)": 153.2, "ωB97M-V in C-PCM": 145.3}, {"member": "HO₂⁻, as an oxidant", "ωB97M-V": 69.0, "PBE0-D3(BJ)": 62.6, "r²SCAN-D4": 49.4, "LC-ωPBE-D3(BJ)": 98.7, "ωB97M-V in C-PCM": 64.1}, {"member": "peracetic acid, as an oxidant", "ωB97M-V": 114.6, "PBE0-D3(BJ)": 101.2, "r²SCAN-D4": 74.1, "LC-ωPBE-D3(BJ)": 131.4, "ωB97M-V in C-PCM": 126.8}], "agreement": {"margin": 4.0, "all methods": {"on_each_member's_sign": {"agree": 8, "disagree": 0}, "on_each_pair's_order": {"agree": 19, "disagree": 7, "too_close_to_tell": 2}}, "PBE0-D3(BJ) against ωB97M-V": {"on_each_member's_sign": {"agree": 8, "disagree": 0}, "on_each_pair's_order": {"agree": 22, "disagree": 3, "too_close_to_tell": 3}, "mean_difference": -0.513, "mean_absolute_difference_as_percent_of_the_mean_size": 8.2, "mean_absolute_difference_in_changes_between_members_as_percent_of_their_mean_size": 35.4}, "r²SCAN-D4 against ωB97M-V": {"on_each_member's_sign": {"agree": 8, "disagree": 0}, "on_each_pair's_order": {"agree": 22, "disagree": 4, "too_close_to_tell": 2}, "mean_difference": -12.6, "mean_absolute_difference_as_percent_of_the_mean_size": 13.5, "mean_absolute_difference_in_changes_between_members_as_percent_of_their_mean_size": 65.8}, "LC-ωPBE-D3(BJ) against ωB97M-V": {"on_each_member's_sign": {"agree": 8, "disagree": 0}, "on_each_pair's_order": {"agree": 25, "disagree": 0, "too_close_to_tell": 3}, "mean_difference": 19.5, "mean_absolute_difference_as_percent_of_the_mean_size": 17.7, "mean_absolute_difference_in_changes_between_members_as_percent_of_their_mean_size": 18.5}, "ωB97M-V in C-PCM against ωB97M-V": {"on_each_member's_sign": {"agree": 8, "disagree": 0}, "on_each_pair's_order": {"agree": 25, "disagree": 2, "too_close_to_tell": 1}, "mean_difference": 2.65, "mean_absolute_difference_as_percent_of_the_mean_size": 8.5, "mean_absolute_difference_in_changes_between_members_as_percent_of_their_mean_size": 34.4}}}, {"quantity": "the free energy of the whole reaction with the neutral reagent, between separate molecules with no explicit water at 25 °C, in kJ/mol", "methods_and_checks": ["Each cluster is a free molecule, whose name gives the bond that breaks after a dash, or as atoms 1 and 2 of its SMILES, and one step's rate isn't a film's etch rate. The functionals' values are def2-TZVPD single points by PySCF 2.15.1, in SMD water unless another continuum is named, on B3LYP-D4's structures, which a learned potential proposed, and with B3LYP-D4's vibrations. Any CCSD(T) is Psi4 1.11's DLPNO, with MP2's correction to the basis limit and ωB97M-V's solvation. The separate reactants are the cluster alone, and the etchant with its waters, each at 1 mol/L but for water, which is pure.", "Against eight measured equilibria, ωB97M-V's net reactions are 28 kJ/mol (109%) too favourable for the four in which HF replaces a borate's OH, and 6 (47%) off on average for the rest.", {"for": ["HF"], "about": "Against the NBS tables (Wagman et al., J. Phys. Chem. Ref. Data 11, Suppl. 2, 1982), ωB97M-V in SMD hydrates a lone HF 14 kJ/mol (43%) too weakly, and a water 4 kJ/mol (16%) too strongly, which by itself makes the side with HF too high."}], "members": [{"member": "water", "ωB97M-V": -63.8, "PBE0-D3(BJ)": -42.4, "r²SCAN-D4": -56.6, "LC-ωPBE-D3(BJ)": -49.0, "CCSD(T)": -57.1, "ωB97M-V in C-PCM": -68.2}, {"member": "HF", "ωB97M-V": -96.5, "PBE0-D3(BJ)": -72.3, "r²SCAN-D4": -89.3, "LC-ωPBE-D3(BJ)": -80.3, "CCSD(T)": -88.9, "ωB97M-V in C-PCM": -96.4}, {"member": "H₂O₂, as an oxidant", "ωB97M-V": -481.2, "PBE0-D3(BJ)": -454.3, "r²SCAN-D4": -468.0, "LC-ωPBE-D3(BJ)": -470.2, "CCSD(T)": -489.6, "ωB97M-V in C-PCM": -483.1}, {"member": "peracetic acid, as an oxidant", "ωB97M-V": -484.6, "PBE0-D3(BJ)": -455.3, "r²SCAN-D4": -461.9, "LC-ωPBE-D3(BJ)": -474.6, "CCSD(T)": -490.2, "ωB97M-V in C-PCM": -484.5}], "agreement": {"margin": 4.0, "all methods": {"on_each_member's_sign": {"agree": 4, "disagree": 0}, "on_each_pair's_order": {"agree": 5, "disagree": 1}}, "PBE0-D3(BJ) against ωB97M-V": {"on_each_member's_sign": {"agree": 4, "disagree": 0}, "on_each_pair's_order": {"agree": 5, "disagree": 0, "too_close_to_tell": 1}, "mean_difference": 25.4, "mean_absolute_difference_as_percent_of_the_mean_size": 9.0, "mean_absolute_difference_in_changes_between_members_as_percent_of_their_mean_size": 1.6}, "r²SCAN-D4 against ωB97M-V": {"on_each_member's_sign": {"agree": 4, "disagree": 0}, "on_each_pair's_order": {"agree": 5, "disagree": 0, "too_close_to_tell": 1}, "mean_difference": 12.6, "mean_absolute_difference_as_percent_of_the_mean_size": 4.5, "mean_absolute_difference_in_changes_between_members_as_percent_of_their_mean_size": 3.2}, "LC-ωPBE-D3(BJ) against ωB97M-V": {"on_each_member's_sign": {"agree": 4, "disagree": 0}, "on_each_pair's_order": {"agree": 5, "disagree": 0, "too_close_to_tell": 1}, "mean_difference": 13.0, "mean_absolute_difference_as_percent_of_the_mean_size": 4.6, "mean_absolute_difference_in_changes_between_members_as_percent_of_their_mean_size": 1.4}, "CCSD(T) against ωB97M-V": {"on_each_member's_sign": {"agree": 4, "disagree": 0}, "on_each_pair's_order": {"agree": 5, "disagree": 0, "too_close_to_tell": 1}, "mean_difference": 0.075, "mean_absolute_difference_as_percent_of_the_mean_size": 2.5, "mean_absolute_difference_in_changes_between_members_as_percent_of_their_mean_size": 3.7}, "ωB97M-V in C-PCM against ωB97M-V": {"on_each_member's_sign": {"agree": 4, "disagree": 0}, "on_each_pair's_order": {"agree": 5, "disagree": 0, "too_close_to_tell": 1}, "mean_difference": -1.53, "mean_absolute_difference_as_percent_of_the_mean_size": 0.6, "mean_absolute_difference_in_changes_between_members_as_percent_of_their_mean_size": 0.9}}}]}